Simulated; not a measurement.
{"formula": "Pt2SnSe6", "space_group": "C2/m", "property": "Mössbauer parameters", "of": {"nucleus": "119Sn"}, "method": {"name": "r²SCAN+rVV10", "program": "dft", "known_error": "In our tests its isomer shifts missed 27 measured ones by 0.12 mm/s on average, and its splittings were typically a quarter off, and too large for tin(II)."}, "notes": ["The parameters are for atoms at rest. Velocities are for the γ ray of 23.87 keV. The splitting has the sign of eQVzz, for the excited level's tabulated quadrupole moment Q of −132 mb (Stone, IAEA, INDC(NDS)-0833, 2021).", "The isomer shift is against CaSnO₃ or SnO₂, from the density at the nucleus by a straight line that is fitted to the measured shifts of 27 sites. How well it ranks similar crystals hasn't been tested.", "Spin–orbit coupling is left out, which can move the gradients at and beside Pt and Sn. In our tests it moved some heavy elements' by next to nothing, and Bi's in Bi₂Se₃ by over half.", "Where the asymmetry is near 1, the signs and Vzz's axis say little."], "caution": "The crystal's structure or ground state is in some doubt; see the notes after the results.", "values": {"sites": {"Sn": {"isomer_shift_mm_per_s": 1.58, "quadrupole_splitting_mm_per_s": 0.41, "Vzz_1e21_V_per_m2": -4.33, "asymmetry": 0.96, "Vzz_axis": "at 44° to its shortest bond (to Se)"}}}, "structure": {"cell": {"a": 11.86, "b": 3.745, "c": 10.378, "beta": 113.6}, "sites": [["Pt", "4i", 0.3312, 0, 0.6642], ["Sn", "2a", 0, 0, 0], ["Se", "4i", 0.0136, 0, 0.2655], ["Se", "4i", 0.3229, 0, 0.4195], ["Se", "4i", 0.3217, 0, 0.9018]], "relaxed_in": "r²SCAN+rVV10", "starting_structure": "a guess, made by putting other elements into another crystal's structure, and relaxing or resizing it with learned potentials"}, "ground_state": {"method": "r²SCAN+rVV10", "program": "dft", "energy_above_hull_meV_per_atom": 1, "magnetic_order": "none"}, "notes_on_the_results": {"notes": ["By Löwdin's projections, Sn's valence shell holds 1.30 s and 2.06 p electrons, of which the p orbital along the axis of Vzz holds 0.71 electrons, and the two across it 0.67 each on average. These counts move charge from anions to cations, so they compare only between sites with like neighbours, and to about 0.03 electron. In our tests an imbalance of under 0.2 electron followed the gradient poorly. In a few test crystals an s electron was worth about +3.6 mm/s of shift, and a p electron −0.4.", "The remaining notes are on the crystal's structure and ground state.", "At its size, the gap in r²SCAN+rVV10 is typically 20 to 40% too narrow, by our tests, and can be under half the real one."]}, "run_times": {"this_property": ["r²SCAN+rVV10 single point with electric field gradients (9 atoms, 180 k-points): 23 s on 4 vCPUs (AMD EPYC).", "r²SCAN+rVV10 single point (9 atoms, 180 k-points): 33 s on 4 vCPUs (AMD EPYC).", "Together these used 3.7 vCPU-minutes."]}}